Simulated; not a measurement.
{"formula": "ScTa2Mn9", "space_group": "R-3m", "property": "plasma frequency and Fermi velocity", "method": {"name": "r²SCAN", "program": "The DFT code and BoltzTraP2 26.3.1", "known_error": "In our tests on 28 metals, its plasma frequencies missed the measured ones by 13% in the median and were mostly too high, most of all in the magnets Fe and FeSn, at 1.7 and 2.6 times the measured."}, "notes": ["BoltzTraP2 interpolated the bands from 1334 irreducible k-points. The sums over the Fermi surface are at 300 K, without spin–orbit coupling. The plasma frequency is Drude's, unscreened. All electrons are taken to have one mean free path λ, which isn't calculated. Correlations that make electrons heavier are left out.", "These are the figures of the magnetic order that is given, and can change much with that order.", "The remaining notes are on the crystal's structure and ground state.", "r²SCAN can give a metal moments that are too large, or that the real one lacks, and can choose the wrong order.", "r²SCAN's large moments on Mn made several metals' volumes over 5% too large in our tests."], "caution": "The crystal's structure or ground state is in some doubt; see the notes after the results.", "values": {"plasma_frequency_eV": 1.08, "rms_fermi_velocity_1e5_m_per_s": 1.02, "resistivity_times_mean_free_path_1e-16_ohm_m2": 46.9, "lowest_plasma_frequency_eV": 1.06, "highest_plasma_frequency_eV": 1.11, "resistivity_times_mean_free_path_along_best_axis_1e-16_ohm_m2": 42.1, "resistivity_times_mean_free_path_along_worst_axis_1e-16_ohm_m2": 49.7}, "structure": {"cell": {"a": 5.029, "c": 24.279}, "sites": [["Sc", "3a", 0, 0, 0], ["Ta", "6c", 0, 0, 0.142], ["Mn", "3b", 0, 0, 0.5], ["Mn", "6c", 0, 0, 0.3371], ["Mn", "18h", 0.1617, 0.8383, 0.2465]], "relaxed_in": "r²SCAN", "starting_structure": "a calculated one from the Alexandria database"}, "ground_state": {"method": "r²SCAN", "program": "dft", "energy_above_hull_meV_per_atom": 75, "magnetic_order": "antiferromagnetic"}, "notes_on_the_results": {"notes": ["The plasma frequency is 1.06 eV in the ab plane and 1.11 along c, with a root mean square of 1.08. On their own k-mesh, these sums have 0.63 states per eV and atom at the Fermi level.", "The resistivity times λ is 49.7 × 10⁻¹⁶ Ω m² in the ab plane and 42.1 along c, with a harmonic mean of 46.9.", "The remaining notes are on the crystal's structure and ground state.", "In its magnetic order, a distortion strains the crystal by up to 1.2% and shifts atoms by up to 0.09 Å, which is averaged out in the structure that is given."]}, "run_times": {"this_property": ["r²SCAN single point with band energies, 15 runs (24 atoms, 270 k-points, spin-polarised): from 92 s (bands at 64 k-points) to 3.6 min (bands at 266 k-points) on 16 vCPUs (AMD EPYC), summing to 38 min.", "BoltzTraP2, band interpolation and Boltzmann transport, 4 runs (24 atoms, 30 bands): from 6 s (64 irreducible k-points) to 14 s (1,334 irreducible k-points) on 4 vCPUs (AMD EPYC), summing to 34 s.", "Together these used 10 vCPU-hours."]}}